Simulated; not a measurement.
{"series": "the vacancy at site 190 in a stack of SiO₂ on relaxed Si₀.₅Ge₀.₅(001), and in stacks of the same bonding, by the channel's share of Ge", "what_changes": "the channel's share of Ge", "about": "These values are gathered from the members' own records, and the series may have further members that aren't given here. A pair of members is compared in the methods that have both. The methods disagree on it if two put it in opposite orders, each by more than any stated margin, and it's otherwise too close to tell if one is within that margin. Signs are counted likewise. A percentage is null where the mean size is within the margin. Agreement between methods doesn't show that they're right.", "quantities": [{"quantity": "the level +2/+1, in eV over the valence edge that each member names", "methods_and_checks": [{"for": ["25%: a vacancy of O, 3.1 Å into the amorphous SiO₂ from interface 1, relaxed Si₀.₇₅Ge₀.₂₅(001) under SiO₂ (at O190, which was bonded to two Si), from the valence edge of Si₀.₇₅Ge₀.₂₅"], "about": "Plane-wave PAW DFT, with waves that fade out about a cutoff of 510 eV and end at 561, the one k-point (¼, ¼, ¼) and 0.01 eV of Gaussian smearing. The meta-GGA r²SCAN and the screened hybrid HSE06 each relaxed all the atoms, at a fixed lattice. Each cell is a periodic stack of 200 to 350 atoms or so, and a charge's images are corrected for in a model of layered dielectrics. Each charge has the lowest form that a search found near that site with the charge kept at the defect. Where a level lies outside the stack's gap, one of its charges is only metastable, and may lie several eV over a form that gives its carrier to the bands. A layer's band edges are calculated apart, in the same functional on a k-mesh, and lined up by the potential at its inner atoms. They are the bulk material's, and lack a thin layer's confinement, though a monolayer's are those of the lone sheet. A crystal's have r²SCAN's shift from spin–orbit coupling, which nothing else has, and a glass's lie in the tails of its bands. Against 10 measured levels of dangling bonds at Si and SiC under SiO₂, HSE06 was 0.58 eV off on average (28% of the gap). That failed our check, as it did no better between like cases than predicting no change. On Si its +1/0 levels were on average 0.31 eV too low (28%), and its 0/−1 levels 0.13 eV too high (12%). On SiC those of a C adatom over a second-layer C, which may not be the measured centre, were 2.01 eV too high (62%). Against 46 measured levels of main-group defects in bulk crystals, placed in the middle of such stacks' channels, HSE06 gave a value for 43, and was 0.13 eV off on average (7% of the gap). That missed our marks, but beat predicting no change between like cases. Against 24 measured levels of transition metals placed likewise, HSE06 was 0.18 eV off on average (13% of the gap). That passed our check. Against 9 measured levels in insulators, which are less surely assigned, HSE06 gave a value for 7, and was 0.54 eV off on average (8% of the insulator's calculated gap), mostly too low. That missed our marks, but beat predicting no change between like cases. Against 36 measured valence offsets at insulators, HSE06 was 0.73 eV off on average (36% of their size), mostly too low. That missed our marks, but beat predicting no change between like cases. HSE06's isotropic hyperfine couplings were a median of 22% from 9 measured ones. That missed our marks, but beat predicting no change between like cases. On SiO₂ on relaxed Si₀.₇₅Ge₀.₂₅(001): The alloy's order has two planes of pure Si and two of half Ge in turn, which a trend with depth will follow."}, {"for": ["50%: a vacancy of O, 3.1 Å into the amorphous SiO₂ from interface 1, relaxed Si₀.₅Ge₀.₅(001) under SiO₂ (at O190, which was bonded to two Si), from the valence edge of Si₀.₅Ge₀.₅"], "about": "Plane-wave PAW DFT, with waves that fade out about a cutoff of 510 eV and end at 561, the one k-point (¼, ¼, ¼) and 0.01 eV of Gaussian smearing. The meta-GGA r²SCAN and the screened hybrid HSE06 each relaxed all the atoms, at a fixed lattice. Each cell is a periodic stack of 200 to 350 atoms or so, and a charge's images are corrected for in a model of layered dielectrics. Each charge has the lowest form that a search found near that site with the charge kept at the defect. Where a level lies outside the stack's gap, one of its charges is only metastable, and may lie several eV over a form that gives its carrier to the bands. A layer's band edges are calculated apart, in the same functional on a k-mesh, and lined up by the potential at its inner atoms. They are the bulk material's, and lack a thin layer's confinement, though a monolayer's are those of the lone sheet. A crystal's have r²SCAN's shift from spin–orbit coupling, which nothing else has, and a glass's lie in the tails of its bands. Against 10 measured levels of dangling bonds at Si and SiC under SiO₂, HSE06 was 0.58 eV off on average (28% of the gap). That failed our check, as it did no better between like cases than predicting no change. On Si its +1/0 levels were on average 0.31 eV too low (28%), and its 0/−1 levels 0.13 eV too high (12%). On SiC those of a C adatom over a second-layer C, which may not be the measured centre, were 2.01 eV too high (62%). Against 46 measured levels of main-group defects in bulk crystals, placed in the middle of such stacks' channels, HSE06 gave a value for 43, and was 0.13 eV off on average (7% of the gap). That missed our marks, but beat predicting no change between like cases. Against 24 measured levels of transition metals placed likewise, HSE06 was 0.18 eV off on average (13% of the gap). That passed our check. Against 9 measured levels in insulators, which are less surely assigned, HSE06 gave a value for 7, and was 0.54 eV off on average (8% of the insulator's calculated gap), mostly too low. That missed our marks, but beat predicting no change between like cases. Against 36 measured valence offsets at insulators, HSE06 was 0.73 eV off on average (36% of their size), mostly too low. That missed our marks, but beat predicting no change between like cases. HSE06's isotropic hyperfine couplings were a median of 22% from 9 measured ones. That missed our marks, but beat predicting no change between like cases."}, {"for": ["75%: a vacancy of O, 3.1 Å into the amorphous SiO₂ from interface 1, relaxed Si₀.₂₅Ge₀.₇₅(001) under SiO₂ (at O190, which was bonded to two Si), from the valence edge of Si₀.₂₅Ge₀.₇₅"], "about": "Plane-wave PAW DFT, with waves that fade out about a cutoff of 510 eV and end at 561, the one k-point (¼, ¼, ¼) and 0.01 eV of Gaussian smearing. The meta-GGA r²SCAN and the screened hybrid HSE06 each relaxed all the atoms, at a fixed lattice. Each cell is a periodic stack of 200 to 350 atoms or so, and a charge's images are corrected for in a model of layered dielectrics. Each charge has the lowest form that a search found near that site with the charge kept at the defect. Where a level lies outside the stack's gap, one of its charges is only metastable, and may lie several eV over a form that gives its carrier to the bands. A layer's band edges are calculated apart, in the same functional on a k-mesh, and lined up by the potential at its inner atoms. They are the bulk material's, and lack a thin layer's confinement, though a monolayer's are those of the lone sheet. A crystal's have r²SCAN's shift from spin–orbit coupling, which nothing else has, and a glass's lie in the tails of its bands. Against 10 measured levels of dangling bonds at Si and SiC under SiO₂, HSE06 was 0.58 eV off on average (28% of the gap). That failed our check, as it did no better between like cases than predicting no change. On Si its +1/0 levels were on average 0.31 eV too low (28%), and its 0/−1 levels 0.13 eV too high (12%). On SiC those of a C adatom over a second-layer C, which may not be the measured centre, were 2.01 eV too high (62%). Against 46 measured levels of main-group defects in bulk crystals, placed in the middle of such stacks' channels, HSE06 gave a value for 43, and was 0.13 eV off on average (7% of the gap). That missed our marks, but beat predicting no change between like cases. Against 24 measured levels of transition metals placed likewise, HSE06 was 0.18 eV off on average (13% of the gap). That passed our check. Against 9 measured levels in insulators, which are less surely assigned, HSE06 gave a value for 7, and was 0.54 eV off on average (8% of the insulator's calculated gap), mostly too low. That missed our marks, but beat predicting no change between like cases. Against 36 measured valence offsets at insulators, HSE06 was 0.73 eV off on average (36% of their size), mostly too low. That missed our marks, but beat predicting no change between like cases. HSE06's isotropic hyperfine couplings were a median of 22% from 9 measured ones. That missed our marks, but beat predicting no change between like cases. On SiO₂ on relaxed Si₀.₂₅Ge₀.₇₅(001): The alloy's order has two planes of pure Ge and two of half Ge in turn, which a trend with depth will follow."}], "members": [{"member": "25%: a vacancy of O, 3.1 Å into the amorphous SiO₂ from interface 1, relaxed Si₀.₇₅Ge₀.₂₅(001) under SiO₂ (at O190, which was bonded to two Si), from the valence edge of Si₀.₇₅Ge₀.₂₅", "note": "In HSE06 these two charges are never the lowest together.", "HSE06": -0.63, "HISS": -0.48, "TASK": -1.0, "r²SCAN": -0.97}, {"member": "50%: a vacancy of O, 3.1 Å into the amorphous SiO₂ from interface 1, relaxed Si₀.₅Ge₀.₅(001) under SiO₂ (at O190, which was bonded to two Si), from the valence edge of Si₀.₅Ge₀.₅", "note": "In HSE06 these two charges are never the lowest together.", "HSE06": -0.76, "HISS": -0.63, "TASK": -1.09, "r²SCAN": -1.08}, {"member": "75%: a vacancy of O, 3.1 Å into the amorphous SiO₂ from interface 1, relaxed Si₀.₂₅Ge₀.₇₅(001) under SiO₂ (at O190, which was bonded to two Si), from the valence edge of Si₀.₂₅Ge₀.₇₅", "note": "In HSE06 these two charges are never the lowest together.", "HSE06": -0.84, "HISS": -0.72, "TASK": -1.16, "r²SCAN": -1.14}], "agreement": {"margin": 0.05, "HISS against HSE06": {"on_each_member's_sign": {"agree": 3, "disagree": 0}, "on_each_pair's_order": {"agree": 3, "disagree": 0}, "mean_difference": 0.133, "mean_absolute_difference_as_percent_of_the_mean_size": 17.9, "mean_absolute_difference_in_changes_between_members_as_percent_of_their_mean_size": 14.3}, "TASK against HSE06": {"on_each_member's_sign": {"agree": 3, "disagree": 0}, "on_each_pair's_order": {"agree": 3, "disagree": 0}, "mean_difference": -0.34, "mean_absolute_difference_as_percent_of_the_mean_size": 45.7, "mean_absolute_difference_in_changes_between_members_as_percent_of_their_mean_size": 23.8}, "r²SCAN against HSE06": {"on_each_member's_sign": {"agree": 3, "disagree": 0}, "on_each_pair's_order": {"agree": 3, "disagree": 0}, "mean_difference": -0.32, "mean_absolute_difference_as_percent_of_the_mean_size": 43.0, "mean_absolute_difference_in_changes_between_members_as_percent_of_their_mean_size": 19.0}}}, {"quantity": "the level +2/0, in eV over the valence edge that each member names", "methods_and_checks": [{"for": ["25%: a vacancy of O, 3.1 Å into the amorphous SiO₂ from interface 1, relaxed Si₀.₇₅Ge₀.₂₅(001) under SiO₂ (at O190, which was bonded to two Si), from the valence edge of Si₀.₇₅Ge₀.₂₅"], "about": "Plane-wave PAW DFT, with waves that fade out about a cutoff of 510 eV and end at 561, the one k-point (¼, ¼, ¼) and 0.01 eV of Gaussian smearing. The meta-GGA r²SCAN and the screened hybrid HSE06 each relaxed all the atoms, at a fixed lattice. Each cell is a periodic stack of 200 to 350 atoms or so, and a charge's images are corrected for in a model of layered dielectrics. Each charge has the lowest form that a search found near that site with the charge kept at the defect. Where a level lies outside the stack's gap, one of its charges is only metastable, and may lie several eV over a form that gives its carrier to the bands. A layer's band edges are calculated apart, in the same functional on a k-mesh, and lined up by the potential at its inner atoms. They are the bulk material's, and lack a thin layer's confinement, though a monolayer's are those of the lone sheet. A crystal's have r²SCAN's shift from spin–orbit coupling, which nothing else has, and a glass's lie in the tails of its bands. Against 10 measured levels of dangling bonds at Si and SiC under SiO₂, HSE06 was 0.58 eV off on average (28% of the gap). That failed our check, as it did no better between like cases than predicting no change. On Si its +1/0 levels were on average 0.31 eV too low (28%), and its 0/−1 levels 0.13 eV too high (12%). On SiC those of a C adatom over a second-layer C, which may not be the measured centre, were 2.01 eV too high (62%). Against 46 measured levels of main-group defects in bulk crystals, placed in the middle of such stacks' channels, HSE06 gave a value for 43, and was 0.13 eV off on average (7% of the gap). That missed our marks, but beat predicting no change between like cases. Against 24 measured levels of transition metals placed likewise, HSE06 was 0.18 eV off on average (13% of the gap). That passed our check. Against 9 measured levels in insulators, which are less surely assigned, HSE06 gave a value for 7, and was 0.54 eV off on average (8% of the insulator's calculated gap), mostly too low. That missed our marks, but beat predicting no change between like cases. Against 36 measured valence offsets at insulators, HSE06 was 0.73 eV off on average (36% of their size), mostly too low. That missed our marks, but beat predicting no change between like cases. HSE06's isotropic hyperfine couplings were a median of 22% from 9 measured ones. That missed our marks, but beat predicting no change between like cases. On SiO₂ on relaxed Si₀.₇₅Ge₀.₂₅(001): The alloy's order has two planes of pure Si and two of half Ge in turn, which a trend with depth will follow."}, {"for": ["50%: a vacancy of O, 3.1 Å into the amorphous SiO₂ from interface 1, relaxed Si₀.₅Ge₀.₅(001) under SiO₂ (at O190, which was bonded to two Si), from the valence edge of Si₀.₅Ge₀.₅"], "about": "Plane-wave PAW DFT, with waves that fade out about a cutoff of 510 eV and end at 561, the one k-point (¼, ¼, ¼) and 0.01 eV of Gaussian smearing. The meta-GGA r²SCAN and the screened hybrid HSE06 each relaxed all the atoms, at a fixed lattice. Each cell is a periodic stack of 200 to 350 atoms or so, and a charge's images are corrected for in a model of layered dielectrics. Each charge has the lowest form that a search found near that site with the charge kept at the defect. Where a level lies outside the stack's gap, one of its charges is only metastable, and may lie several eV over a form that gives its carrier to the bands. A layer's band edges are calculated apart, in the same functional on a k-mesh, and lined up by the potential at its inner atoms. They are the bulk material's, and lack a thin layer's confinement, though a monolayer's are those of the lone sheet. A crystal's have r²SCAN's shift from spin–orbit coupling, which nothing else has, and a glass's lie in the tails of its bands. Against 10 measured levels of dangling bonds at Si and SiC under SiO₂, HSE06 was 0.58 eV off on average (28% of the gap). That failed our check, as it did no better between like cases than predicting no change. On Si its +1/0 levels were on average 0.31 eV too low (28%), and its 0/−1 levels 0.13 eV too high (12%). On SiC those of a C adatom over a second-layer C, which may not be the measured centre, were 2.01 eV too high (62%). Against 46 measured levels of main-group defects in bulk crystals, placed in the middle of such stacks' channels, HSE06 gave a value for 43, and was 0.13 eV off on average (7% of the gap). That missed our marks, but beat predicting no change between like cases. Against 24 measured levels of transition metals placed likewise, HSE06 was 0.18 eV off on average (13% of the gap). That passed our check. Against 9 measured levels in insulators, which are less surely assigned, HSE06 gave a value for 7, and was 0.54 eV off on average (8% of the insulator's calculated gap), mostly too low. That missed our marks, but beat predicting no change between like cases. Against 36 measured valence offsets at insulators, HSE06 was 0.73 eV off on average (36% of their size), mostly too low. That missed our marks, but beat predicting no change between like cases. HSE06's isotropic hyperfine couplings were a median of 22% from 9 measured ones. That missed our marks, but beat predicting no change between like cases."}, {"for": ["75%: a vacancy of O, 3.1 Å into the amorphous SiO₂ from interface 1, relaxed Si₀.₂₅Ge₀.₇₅(001) under SiO₂ (at O190, which was bonded to two Si), from the valence edge of Si₀.₂₅Ge₀.₇₅"], "about": "Plane-wave PAW DFT, with waves that fade out about a cutoff of 510 eV and end at 561, the one k-point (¼, ¼, ¼) and 0.01 eV of Gaussian smearing. The meta-GGA r²SCAN and the screened hybrid HSE06 each relaxed all the atoms, at a fixed lattice. Each cell is a periodic stack of 200 to 350 atoms or so, and a charge's images are corrected for in a model of layered dielectrics. Each charge has the lowest form that a search found near that site with the charge kept at the defect. Where a level lies outside the stack's gap, one of its charges is only metastable, and may lie several eV over a form that gives its carrier to the bands. A layer's band edges are calculated apart, in the same functional on a k-mesh, and lined up by the potential at its inner atoms. They are the bulk material's, and lack a thin layer's confinement, though a monolayer's are those of the lone sheet. A crystal's have r²SCAN's shift from spin–orbit coupling, which nothing else has, and a glass's lie in the tails of its bands. Against 10 measured levels of dangling bonds at Si and SiC under SiO₂, HSE06 was 0.58 eV off on average (28% of the gap). That failed our check, as it did no better between like cases than predicting no change. On Si its +1/0 levels were on average 0.31 eV too low (28%), and its 0/−1 levels 0.13 eV too high (12%). On SiC those of a C adatom over a second-layer C, which may not be the measured centre, were 2.01 eV too high (62%). Against 46 measured levels of main-group defects in bulk crystals, placed in the middle of such stacks' channels, HSE06 gave a value for 43, and was 0.13 eV off on average (7% of the gap). That missed our marks, but beat predicting no change between like cases. Against 24 measured levels of transition metals placed likewise, HSE06 was 0.18 eV off on average (13% of the gap). That passed our check. Against 9 measured levels in insulators, which are less surely assigned, HSE06 gave a value for 7, and was 0.54 eV off on average (8% of the insulator's calculated gap), mostly too low. That missed our marks, but beat predicting no change between like cases. Against 36 measured valence offsets at insulators, HSE06 was 0.73 eV off on average (36% of their size), mostly too low. That missed our marks, but beat predicting no change between like cases. HSE06's isotropic hyperfine couplings were a median of 22% from 9 measured ones. That missed our marks, but beat predicting no change between like cases. On SiO₂ on relaxed Si₀.₂₅Ge₀.₇₅(001): The alloy's order has two planes of pure Ge and two of half Ge in turn, which a trend with depth will follow."}], "members": [{"member": "25%: a vacancy of O, 3.1 Å into the amorphous SiO₂ from interface 1, relaxed Si₀.₇₅Ge₀.₂₅(001) under SiO₂ (at O190, which was bonded to two Si), from the valence edge of Si₀.₇₅Ge₀.₂₅", "HSE06": -1.56, "HISS": -1.45, "TASK": -1.87, "r²SCAN": -1.83}, {"member": "50%: a vacancy of O, 3.1 Å into the amorphous SiO₂ from interface 1, relaxed Si₀.₅Ge₀.₅(001) under SiO₂ (at O190, which was bonded to two Si), from the valence edge of Si₀.₅Ge₀.₅", "HSE06": -1.72, "HISS": -1.61, "TASK": -2.0, "r²SCAN": -1.97}, {"member": "75%: a vacancy of O, 3.1 Å into the amorphous SiO₂ from interface 1, relaxed Si₀.₂₅Ge₀.₇₅(001) under SiO₂ (at O190, which was bonded to two Si), from the valence edge of Si₀.₂₅Ge₀.₇₅", "HSE06": -1.78, "HISS": -1.67, "TASK": -2.03, "r²SCAN": -2.0}], "agreement": {"margin": 0.05, "HISS against HSE06": {"on_each_member's_sign": {"agree": 3, "disagree": 0}, "on_each_pair's_order": {"agree": 3, "disagree": 0}, "mean_difference": 0.11, "mean_absolute_difference_as_percent_of_the_mean_size": 6.5, "mean_absolute_difference_in_changes_between_members_as_percent_of_their_mean_size": 0.0}, "TASK against HSE06": {"on_each_member's_sign": {"agree": 3, "disagree": 0}, "on_each_pair's_order": {"agree": 2, "disagree": 0, "too_close_to_tell": 1}, "mean_difference": -0.28, "mean_absolute_difference_as_percent_of_the_mean_size": 16.6, "mean_absolute_difference_in_changes_between_members_as_percent_of_their_mean_size": 27.3}, "r²SCAN against HSE06": {"on_each_member's_sign": {"agree": 3, "disagree": 0}, "on_each_pair's_order": {"agree": 2, "disagree": 0, "too_close_to_tell": 1}, "mean_difference": -0.247, "mean_absolute_difference_as_percent_of_the_mean_size": 14.6, "mean_absolute_difference_in_changes_between_members_as_percent_of_their_mean_size": 22.7}}}, {"quantity": "the level +1/0, in eV over the valence edge that each member names", "methods_and_checks": [{"for": ["25%: a vacancy of O, 3.1 Å into the amorphous SiO₂ from interface 1, relaxed Si₀.₇₅Ge₀.₂₅(001) under SiO₂ (at O190, which was bonded to two Si), from the valence edge of Si₀.₇₅Ge₀.₂₅"], "about": "Plane-wave PAW DFT, with waves that fade out about a cutoff of 510 eV and end at 561, the one k-point (¼, ¼, ¼) and 0.01 eV of Gaussian smearing. The meta-GGA r²SCAN and the screened hybrid HSE06 each relaxed all the atoms, at a fixed lattice. Each cell is a periodic stack of 200 to 350 atoms or so, and a charge's images are corrected for in a model of layered dielectrics. Each charge has the lowest form that a search found near that site with the charge kept at the defect. Where a level lies outside the stack's gap, one of its charges is only metastable, and may lie several eV over a form that gives its carrier to the bands. A layer's band edges are calculated apart, in the same functional on a k-mesh, and lined up by the potential at its inner atoms. They are the bulk material's, and lack a thin layer's confinement, though a monolayer's are those of the lone sheet. A crystal's have r²SCAN's shift from spin–orbit coupling, which nothing else has, and a glass's lie in the tails of its bands. Against 10 measured levels of dangling bonds at Si and SiC under SiO₂, HSE06 was 0.58 eV off on average (28% of the gap). That failed our check, as it did no better between like cases than predicting no change. On Si its +1/0 levels were on average 0.31 eV too low (28%), and its 0/−1 levels 0.13 eV too high (12%). On SiC those of a C adatom over a second-layer C, which may not be the measured centre, were 2.01 eV too high (62%). Against 46 measured levels of main-group defects in bulk crystals, placed in the middle of such stacks' channels, HSE06 gave a value for 43, and was 0.13 eV off on average (7% of the gap). That missed our marks, but beat predicting no change between like cases. Against 24 measured levels of transition metals placed likewise, HSE06 was 0.18 eV off on average (13% of the gap). That passed our check. Against 9 measured levels in insulators, which are less surely assigned, HSE06 gave a value for 7, and was 0.54 eV off on average (8% of the insulator's calculated gap), mostly too low. That missed our marks, but beat predicting no change between like cases. Against 36 measured valence offsets at insulators, HSE06 was 0.73 eV off on average (36% of their size), mostly too low. That missed our marks, but beat predicting no change between like cases. HSE06's isotropic hyperfine couplings were a median of 22% from 9 measured ones. That missed our marks, but beat predicting no change between like cases. On SiO₂ on relaxed Si₀.₇₅Ge₀.₂₅(001): The alloy's order has two planes of pure Si and two of half Ge in turn, which a trend with depth will follow."}, {"for": ["50%: a vacancy of O, 3.1 Å into the amorphous SiO₂ from interface 1, relaxed Si₀.₅Ge₀.₅(001) under SiO₂ (at O190, which was bonded to two Si), from the valence edge of Si₀.₅Ge₀.₅"], "about": "Plane-wave PAW DFT, with waves that fade out about a cutoff of 510 eV and end at 561, the one k-point (¼, ¼, ¼) and 0.01 eV of Gaussian smearing. The meta-GGA r²SCAN and the screened hybrid HSE06 each relaxed all the atoms, at a fixed lattice. Each cell is a periodic stack of 200 to 350 atoms or so, and a charge's images are corrected for in a model of layered dielectrics. Each charge has the lowest form that a search found near that site with the charge kept at the defect. Where a level lies outside the stack's gap, one of its charges is only metastable, and may lie several eV over a form that gives its carrier to the bands. A layer's band edges are calculated apart, in the same functional on a k-mesh, and lined up by the potential at its inner atoms. They are the bulk material's, and lack a thin layer's confinement, though a monolayer's are those of the lone sheet. A crystal's have r²SCAN's shift from spin–orbit coupling, which nothing else has, and a glass's lie in the tails of its bands. Against 10 measured levels of dangling bonds at Si and SiC under SiO₂, HSE06 was 0.58 eV off on average (28% of the gap). That failed our check, as it did no better between like cases than predicting no change. On Si its +1/0 levels were on average 0.31 eV too low (28%), and its 0/−1 levels 0.13 eV too high (12%). On SiC those of a C adatom over a second-layer C, which may not be the measured centre, were 2.01 eV too high (62%). Against 46 measured levels of main-group defects in bulk crystals, placed in the middle of such stacks' channels, HSE06 gave a value for 43, and was 0.13 eV off on average (7% of the gap). That missed our marks, but beat predicting no change between like cases. Against 24 measured levels of transition metals placed likewise, HSE06 was 0.18 eV off on average (13% of the gap). That passed our check. Against 9 measured levels in insulators, which are less surely assigned, HSE06 gave a value for 7, and was 0.54 eV off on average (8% of the insulator's calculated gap), mostly too low. That missed our marks, but beat predicting no change between like cases. Against 36 measured valence offsets at insulators, HSE06 was 0.73 eV off on average (36% of their size), mostly too low. That missed our marks, but beat predicting no change between like cases. HSE06's isotropic hyperfine couplings were a median of 22% from 9 measured ones. That missed our marks, but beat predicting no change between like cases."}, {"for": ["75%: a vacancy of O, 3.1 Å into the amorphous SiO₂ from interface 1, relaxed Si₀.₂₅Ge₀.₇₅(001) under SiO₂ (at O190, which was bonded to two Si), from the valence edge of Si₀.₂₅Ge₀.₇₅"], "about": "Plane-wave PAW DFT, with waves that fade out about a cutoff of 510 eV and end at 561, the one k-point (¼, ¼, ¼) and 0.01 eV of Gaussian smearing. The meta-GGA r²SCAN and the screened hybrid HSE06 each relaxed all the atoms, at a fixed lattice. Each cell is a periodic stack of 200 to 350 atoms or so, and a charge's images are corrected for in a model of layered dielectrics. Each charge has the lowest form that a search found near that site with the charge kept at the defect. Where a level lies outside the stack's gap, one of its charges is only metastable, and may lie several eV over a form that gives its carrier to the bands. A layer's band edges are calculated apart, in the same functional on a k-mesh, and lined up by the potential at its inner atoms. They are the bulk material's, and lack a thin layer's confinement, though a monolayer's are those of the lone sheet. A crystal's have r²SCAN's shift from spin–orbit coupling, which nothing else has, and a glass's lie in the tails of its bands. Against 10 measured levels of dangling bonds at Si and SiC under SiO₂, HSE06 was 0.58 eV off on average (28% of the gap). That failed our check, as it did no better between like cases than predicting no change. On Si its +1/0 levels were on average 0.31 eV too low (28%), and its 0/−1 levels 0.13 eV too high (12%). On SiC those of a C adatom over a second-layer C, which may not be the measured centre, were 2.01 eV too high (62%). Against 46 measured levels of main-group defects in bulk crystals, placed in the middle of such stacks' channels, HSE06 gave a value for 43, and was 0.13 eV off on average (7% of the gap). That missed our marks, but beat predicting no change between like cases. Against 24 measured levels of transition metals placed likewise, HSE06 was 0.18 eV off on average (13% of the gap). That passed our check. Against 9 measured levels in insulators, which are less surely assigned, HSE06 gave a value for 7, and was 0.54 eV off on average (8% of the insulator's calculated gap), mostly too low. That missed our marks, but beat predicting no change between like cases. Against 36 measured valence offsets at insulators, HSE06 was 0.73 eV off on average (36% of their size), mostly too low. That missed our marks, but beat predicting no change between like cases. HSE06's isotropic hyperfine couplings were a median of 22% from 9 measured ones. That missed our marks, but beat predicting no change between like cases. On SiO₂ on relaxed Si₀.₂₅Ge₀.₇₅(001): The alloy's order has two planes of pure Ge and two of half Ge in turn, which a trend with depth will follow."}], "members": [{"member": "25%: a vacancy of O, 3.1 Å into the amorphous SiO₂ from interface 1, relaxed Si₀.₇₅Ge₀.₂₅(001) under SiO₂ (at O190, which was bonded to two Si), from the valence edge of Si₀.₇₅Ge₀.₂₅", "note": "In HSE06 these two charges are never the lowest together."}, {"member": "50%: a vacancy of O, 3.1 Å into the amorphous SiO₂ from interface 1, relaxed Si₀.₅Ge₀.₅(001) under SiO₂ (at O190, which was bonded to two Si), from the valence edge of Si₀.₅Ge₀.₅", "note": "In HSE06 these two charges are never the lowest together."}, {"member": "75%: a vacancy of O, 3.1 Å into the amorphous SiO₂ from interface 1, relaxed Si₀.₂₅Ge₀.₇₅(001) under SiO₂ (at O190, which was bonded to two Si), from the valence edge of Si₀.₂₅Ge₀.₇₅", "note": "In HSE06 these two charges are never the lowest together."}]}, {"quantity": "the formation energy of charge +2, in eV, with atoms exchanged with their elements and the Fermi level at the valence edge that each member names", "methods_and_checks": [{"for": ["25%: a vacancy of O, 3.1 Å into the amorphous SiO₂ from interface 1, relaxed Si₀.₇₅Ge₀.₂₅(001) under SiO₂ (at O190, which was bonded to two Si), from the valence edge of Si₀.₇₅Ge₀.₂₅"], "about": "Plane-wave PAW DFT, with waves that fade out about a cutoff of 510 eV and end at 561, the one k-point (¼, ¼, ¼) and 0.01 eV of Gaussian smearing. The meta-GGA r²SCAN and the screened hybrid HSE06 each relaxed all the atoms, at a fixed lattice. Each cell is a periodic stack of 200 to 350 atoms or so, and a charge's images are corrected for in a model of layered dielectrics. Each charge has the lowest form that a search found near that site with the charge kept at the defect. Where a level lies outside the stack's gap, one of its charges is only metastable, and may lie several eV over a form that gives its carrier to the bands. A layer's band edges are calculated apart, in the same functional on a k-mesh, and lined up by the potential at its inner atoms. They are the bulk material's, and lack a thin layer's confinement, though a monolayer's are those of the lone sheet. A crystal's have r²SCAN's shift from spin–orbit coupling, which nothing else has, and a glass's lie in the tails of its bands. Against 10 measured levels of dangling bonds at Si and SiC under SiO₂, HSE06 was 0.58 eV off on average (28% of the gap). That failed our check, as it did no better between like cases than predicting no change. On Si its +1/0 levels were on average 0.31 eV too low (28%), and its 0/−1 levels 0.13 eV too high (12%). On SiC those of a C adatom over a second-layer C, which may not be the measured centre, were 2.01 eV too high (62%). Against 46 measured levels of main-group defects in bulk crystals, placed in the middle of such stacks' channels, HSE06 gave a value for 43, and was 0.13 eV off on average (7% of the gap). That missed our marks, but beat predicting no change between like cases. Against 24 measured levels of transition metals placed likewise, HSE06 was 0.18 eV off on average (13% of the gap). That passed our check. Against 9 measured levels in insulators, which are less surely assigned, HSE06 gave a value for 7, and was 0.54 eV off on average (8% of the insulator's calculated gap), mostly too low. That missed our marks, but beat predicting no change between like cases. Against 36 measured valence offsets at insulators, HSE06 was 0.73 eV off on average (36% of their size), mostly too low. That missed our marks, but beat predicting no change between like cases. HSE06's isotropic hyperfine couplings were a median of 22% from 9 measured ones. That missed our marks, but beat predicting no change between like cases. On SiO₂ on relaxed Si₀.₇₅Ge₀.₂₅(001): The alloy's order has two planes of pure Si and two of half Ge in turn, which a trend with depth will follow."}, {"for": ["50%: a vacancy of O, 3.1 Å into the amorphous SiO₂ from interface 1, relaxed Si₀.₅Ge₀.₅(001) under SiO₂ (at O190, which was bonded to two Si), from the valence edge of Si₀.₅Ge₀.₅"], "about": "Plane-wave PAW DFT, with waves that fade out about a cutoff of 510 eV and end at 561, the one k-point (¼, ¼, ¼) and 0.01 eV of Gaussian smearing. The meta-GGA r²SCAN and the screened hybrid HSE06 each relaxed all the atoms, at a fixed lattice. Each cell is a periodic stack of 200 to 350 atoms or so, and a charge's images are corrected for in a model of layered dielectrics. Each charge has the lowest form that a search found near that site with the charge kept at the defect. Where a level lies outside the stack's gap, one of its charges is only metastable, and may lie several eV over a form that gives its carrier to the bands. A layer's band edges are calculated apart, in the same functional on a k-mesh, and lined up by the potential at its inner atoms. They are the bulk material's, and lack a thin layer's confinement, though a monolayer's are those of the lone sheet. A crystal's have r²SCAN's shift from spin–orbit coupling, which nothing else has, and a glass's lie in the tails of its bands. Against 10 measured levels of dangling bonds at Si and SiC under SiO₂, HSE06 was 0.58 eV off on average (28% of the gap). That failed our check, as it did no better between like cases than predicting no change. On Si its +1/0 levels were on average 0.31 eV too low (28%), and its 0/−1 levels 0.13 eV too high (12%). On SiC those of a C adatom over a second-layer C, which may not be the measured centre, were 2.01 eV too high (62%). Against 46 measured levels of main-group defects in bulk crystals, placed in the middle of such stacks' channels, HSE06 gave a value for 43, and was 0.13 eV off on average (7% of the gap). That missed our marks, but beat predicting no change between like cases. Against 24 measured levels of transition metals placed likewise, HSE06 was 0.18 eV off on average (13% of the gap). That passed our check. Against 9 measured levels in insulators, which are less surely assigned, HSE06 gave a value for 7, and was 0.54 eV off on average (8% of the insulator's calculated gap), mostly too low. That missed our marks, but beat predicting no change between like cases. Against 36 measured valence offsets at insulators, HSE06 was 0.73 eV off on average (36% of their size), mostly too low. That missed our marks, but beat predicting no change between like cases. HSE06's isotropic hyperfine couplings were a median of 22% from 9 measured ones. That missed our marks, but beat predicting no change between like cases."}, {"for": ["75%: a vacancy of O, 3.1 Å into the amorphous SiO₂ from interface 1, relaxed Si₀.₂₅Ge₀.₇₅(001) under SiO₂ (at O190, which was bonded to two Si), from the valence edge of Si₀.₂₅Ge₀.₇₅"], "about": "Plane-wave PAW DFT, with waves that fade out about a cutoff of 510 eV and end at 561, the one k-point (¼, ¼, ¼) and 0.01 eV of Gaussian smearing. The meta-GGA r²SCAN and the screened hybrid HSE06 each relaxed all the atoms, at a fixed lattice. Each cell is a periodic stack of 200 to 350 atoms or so, and a charge's images are corrected for in a model of layered dielectrics. Each charge has the lowest form that a search found near that site with the charge kept at the defect. Where a level lies outside the stack's gap, one of its charges is only metastable, and may lie several eV over a form that gives its carrier to the bands. A layer's band edges are calculated apart, in the same functional on a k-mesh, and lined up by the potential at its inner atoms. They are the bulk material's, and lack a thin layer's confinement, though a monolayer's are those of the lone sheet. A crystal's have r²SCAN's shift from spin–orbit coupling, which nothing else has, and a glass's lie in the tails of its bands. Against 10 measured levels of dangling bonds at Si and SiC under SiO₂, HSE06 was 0.58 eV off on average (28% of the gap). That failed our check, as it did no better between like cases than predicting no change. On Si its +1/0 levels were on average 0.31 eV too low (28%), and its 0/−1 levels 0.13 eV too high (12%). On SiC those of a C adatom over a second-layer C, which may not be the measured centre, were 2.01 eV too high (62%). Against 46 measured levels of main-group defects in bulk crystals, placed in the middle of such stacks' channels, HSE06 gave a value for 43, and was 0.13 eV off on average (7% of the gap). That missed our marks, but beat predicting no change between like cases. Against 24 measured levels of transition metals placed likewise, HSE06 was 0.18 eV off on average (13% of the gap). That passed our check. Against 9 measured levels in insulators, which are less surely assigned, HSE06 gave a value for 7, and was 0.54 eV off on average (8% of the insulator's calculated gap), mostly too low. That missed our marks, but beat predicting no change between like cases. Against 36 measured valence offsets at insulators, HSE06 was 0.73 eV off on average (36% of their size), mostly too low. That missed our marks, but beat predicting no change between like cases. HSE06's isotropic hyperfine couplings were a median of 22% from 9 measured ones. That missed our marks, but beat predicting no change between like cases. On SiO₂ on relaxed Si₀.₂₅Ge₀.₇₅(001): The alloy's order has two planes of pure Ge and two of half Ge in turn, which a trend with depth will follow."}], "members": [{"member": "25%: a vacancy of O, 3.1 Å into the amorphous SiO₂ from interface 1, relaxed Si₀.₇₅Ge₀.₂₅(001) under SiO₂ (at O190, which was bonded to two Si), from the valence edge of Si₀.₇₅Ge₀.₂₅", "HSE06": 8.7, "HISS": 8.92, "r²SCAN": 9.4}, {"member": "50%: a vacancy of O, 3.1 Å into the amorphous SiO₂ from interface 1, relaxed Si₀.₅Ge₀.₅(001) under SiO₂ (at O190, which was bonded to two Si), from the valence edge of Si₀.₅Ge₀.₅", "HSE06": 9.02, "HISS": 9.25, "r²SCAN": 9.67}, {"member": "75%: a vacancy of O, 3.1 Å into the amorphous SiO₂ from interface 1, relaxed Si₀.₂₅Ge₀.₇₅(001) under SiO₂ (at O190, which was bonded to two Si), from the valence edge of Si₀.₂₅Ge₀.₇₅", "HSE06": 9.16, "HISS": 9.41, "r²SCAN": 9.78}], "agreement": {"margin": 0.05, "all methods": {"on_each_member's_sign": {"agree": 3, "disagree": 0}, "on_each_pair's_order": {"agree": 3, "disagree": 0}}, "HISS against HSE06": {"on_each_member's_sign": {"agree": 3, "disagree": 0}, "on_each_pair's_order": {"agree": 3, "disagree": 0}, "mean_difference": 0.233, "mean_absolute_difference_as_percent_of_the_mean_size": 2.6, "mean_absolute_difference_in_changes_between_members_as_percent_of_their_mean_size": 6.5}, "r²SCAN against HSE06": {"on_each_member's_sign": {"agree": 3, "disagree": 0}, "on_each_pair's_order": {"agree": 3, "disagree": 0}, "mean_difference": 0.657, "mean_absolute_difference_as_percent_of_the_mean_size": 7.3, "mean_absolute_difference_in_changes_between_members_as_percent_of_their_mean_size": 17.4}}}, {"quantity": "the formation energy of charge +1, in eV, with atoms exchanged with their elements and the Fermi level at the valence edge that each member names", "methods_and_checks": [{"for": ["25%: a vacancy of O, 3.1 Å into the amorphous SiO₂ from interface 1, relaxed Si₀.₇₅Ge₀.₂₅(001) under SiO₂ (at O190, which was bonded to two Si), from the valence edge of Si₀.₇₅Ge₀.₂₅"], "about": "Plane-wave PAW DFT, with waves that fade out about a cutoff of 510 eV and end at 561, the one k-point (¼, ¼, ¼) and 0.01 eV of Gaussian smearing. The meta-GGA r²SCAN and the screened hybrid HSE06 each relaxed all the atoms, at a fixed lattice. Each cell is a periodic stack of 200 to 350 atoms or so, and a charge's images are corrected for in a model of layered dielectrics. Each charge has the lowest form that a search found near that site with the charge kept at the defect. Where a level lies outside the stack's gap, one of its charges is only metastable, and may lie several eV over a form that gives its carrier to the bands. A layer's band edges are calculated apart, in the same functional on a k-mesh, and lined up by the potential at its inner atoms. They are the bulk material's, and lack a thin layer's confinement, though a monolayer's are those of the lone sheet. A crystal's have r²SCAN's shift from spin–orbit coupling, which nothing else has, and a glass's lie in the tails of its bands. Against 10 measured levels of dangling bonds at Si and SiC under SiO₂, HSE06 was 0.58 eV off on average (28% of the gap). That failed our check, as it did no better between like cases than predicting no change. On Si its +1/0 levels were on average 0.31 eV too low (28%), and its 0/−1 levels 0.13 eV too high (12%). On SiC those of a C adatom over a second-layer C, which may not be the measured centre, were 2.01 eV too high (62%). Against 46 measured levels of main-group defects in bulk crystals, placed in the middle of such stacks' channels, HSE06 gave a value for 43, and was 0.13 eV off on average (7% of the gap). That missed our marks, but beat predicting no change between like cases. Against 24 measured levels of transition metals placed likewise, HSE06 was 0.18 eV off on average (13% of the gap). That passed our check. Against 9 measured levels in insulators, which are less surely assigned, HSE06 gave a value for 7, and was 0.54 eV off on average (8% of the insulator's calculated gap), mostly too low. That missed our marks, but beat predicting no change between like cases. Against 36 measured valence offsets at insulators, HSE06 was 0.73 eV off on average (36% of their size), mostly too low. That missed our marks, but beat predicting no change between like cases. HSE06's isotropic hyperfine couplings were a median of 22% from 9 measured ones. That missed our marks, but beat predicting no change between like cases. On SiO₂ on relaxed Si₀.₇₅Ge₀.₂₅(001): The alloy's order has two planes of pure Si and two of half Ge in turn, which a trend with depth will follow."}, {"for": ["50%: a vacancy of O, 3.1 Å into the amorphous SiO₂ from interface 1, relaxed Si₀.₅Ge₀.₅(001) under SiO₂ (at O190, which was bonded to two Si), from the valence edge of Si₀.₅Ge₀.₅"], "about": "Plane-wave PAW DFT, with waves that fade out about a cutoff of 510 eV and end at 561, the one k-point (¼, ¼, ¼) and 0.01 eV of Gaussian smearing. The meta-GGA r²SCAN and the screened hybrid HSE06 each relaxed all the atoms, at a fixed lattice. Each cell is a periodic stack of 200 to 350 atoms or so, and a charge's images are corrected for in a model of layered dielectrics. Each charge has the lowest form that a search found near that site with the charge kept at the defect. Where a level lies outside the stack's gap, one of its charges is only metastable, and may lie several eV over a form that gives its carrier to the bands. A layer's band edges are calculated apart, in the same functional on a k-mesh, and lined up by the potential at its inner atoms. They are the bulk material's, and lack a thin layer's confinement, though a monolayer's are those of the lone sheet. A crystal's have r²SCAN's shift from spin–orbit coupling, which nothing else has, and a glass's lie in the tails of its bands. Against 10 measured levels of dangling bonds at Si and SiC under SiO₂, HSE06 was 0.58 eV off on average (28% of the gap). That failed our check, as it did no better between like cases than predicting no change. On Si its +1/0 levels were on average 0.31 eV too low (28%), and its 0/−1 levels 0.13 eV too high (12%). On SiC those of a C adatom over a second-layer C, which may not be the measured centre, were 2.01 eV too high (62%). Against 46 measured levels of main-group defects in bulk crystals, placed in the middle of such stacks' channels, HSE06 gave a value for 43, and was 0.13 eV off on average (7% of the gap). That missed our marks, but beat predicting no change between like cases. Against 24 measured levels of transition metals placed likewise, HSE06 was 0.18 eV off on average (13% of the gap). That passed our check. Against 9 measured levels in insulators, which are less surely assigned, HSE06 gave a value for 7, and was 0.54 eV off on average (8% of the insulator's calculated gap), mostly too low. That missed our marks, but beat predicting no change between like cases. Against 36 measured valence offsets at insulators, HSE06 was 0.73 eV off on average (36% of their size), mostly too low. That missed our marks, but beat predicting no change between like cases. HSE06's isotropic hyperfine couplings were a median of 22% from 9 measured ones. That missed our marks, but beat predicting no change between like cases."}, {"for": ["75%: a vacancy of O, 3.1 Å into the amorphous SiO₂ from interface 1, relaxed Si₀.₂₅Ge₀.₇₅(001) under SiO₂ (at O190, which was bonded to two Si), from the valence edge of Si₀.₂₅Ge₀.₇₅"], "about": "Plane-wave PAW DFT, with waves that fade out about a cutoff of 510 eV and end at 561, the one k-point (¼, ¼, ¼) and 0.01 eV of Gaussian smearing. The meta-GGA r²SCAN and the screened hybrid HSE06 each relaxed all the atoms, at a fixed lattice. Each cell is a periodic stack of 200 to 350 atoms or so, and a charge's images are corrected for in a model of layered dielectrics. Each charge has the lowest form that a search found near that site with the charge kept at the defect. Where a level lies outside the stack's gap, one of its charges is only metastable, and may lie several eV over a form that gives its carrier to the bands. A layer's band edges are calculated apart, in the same functional on a k-mesh, and lined up by the potential at its inner atoms. They are the bulk material's, and lack a thin layer's confinement, though a monolayer's are those of the lone sheet. A crystal's have r²SCAN's shift from spin–orbit coupling, which nothing else has, and a glass's lie in the tails of its bands. Against 10 measured levels of dangling bonds at Si and SiC under SiO₂, HSE06 was 0.58 eV off on average (28% of the gap). That failed our check, as it did no better between like cases than predicting no change. On Si its +1/0 levels were on average 0.31 eV too low (28%), and its 0/−1 levels 0.13 eV too high (12%). On SiC those of a C adatom over a second-layer C, which may not be the measured centre, were 2.01 eV too high (62%). Against 46 measured levels of main-group defects in bulk crystals, placed in the middle of such stacks' channels, HSE06 gave a value for 43, and was 0.13 eV off on average (7% of the gap). That missed our marks, but beat predicting no change between like cases. Against 24 measured levels of transition metals placed likewise, HSE06 was 0.18 eV off on average (13% of the gap). That passed our check. Against 9 measured levels in insulators, which are less surely assigned, HSE06 gave a value for 7, and was 0.54 eV off on average (8% of the insulator's calculated gap), mostly too low. That missed our marks, but beat predicting no change between like cases. Against 36 measured valence offsets at insulators, HSE06 was 0.73 eV off on average (36% of their size), mostly too low. That missed our marks, but beat predicting no change between like cases. HSE06's isotropic hyperfine couplings were a median of 22% from 9 measured ones. That missed our marks, but beat predicting no change between like cases. On SiO₂ on relaxed Si₀.₂₅Ge₀.₇₅(001): The alloy's order has two planes of pure Ge and two of half Ge in turn, which a trend with depth will follow."}], "members": [{"member": "25%: a vacancy of O, 3.1 Å into the amorphous SiO₂ from interface 1, relaxed Si₀.₇₅Ge₀.₂₅(001) under SiO₂ (at O190, which was bonded to two Si), from the valence edge of Si₀.₇₅Ge₀.₂₅", "HSE06": 8.08, "HISS": 8.44, "r²SCAN": 8.43}, {"member": "50%: a vacancy of O, 3.1 Å into the amorphous SiO₂ from interface 1, relaxed Si₀.₅Ge₀.₅(001) under SiO₂ (at O190, which was bonded to two Si), from the valence edge of Si₀.₅Ge₀.₅", "HSE06": 8.26, "HISS": 8.62, "r²SCAN": 8.59}, {"member": "75%: a vacancy of O, 3.1 Å into the amorphous SiO₂ from interface 1, relaxed Si₀.₂₅Ge₀.₇₅(001) under SiO₂ (at O190, which was bonded to two Si), from the valence edge of Si₀.₂₅Ge₀.₇₅", "HSE06": 8.33, "HISS": 8.69, "r²SCAN": 8.63}], "agreement": {"margin": 0.05, "all methods": {"on_each_member's_sign": {"agree": 3, "disagree": 0}, "on_each_pair's_order": {"agree": 2, "disagree": 0, "too_close_to_tell": 1}}, "HISS against HSE06": {"on_each_member's_sign": {"agree": 3, "disagree": 0}, "on_each_pair's_order": {"agree": 3, "disagree": 0}, "mean_difference": 0.36, "mean_absolute_difference_as_percent_of_the_mean_size": 4.4, "mean_absolute_difference_in_changes_between_members_as_percent_of_their_mean_size": 0.0}, "r²SCAN against HSE06": {"on_each_member's_sign": {"agree": 3, "disagree": 0}, "on_each_pair's_order": {"agree": 2, "disagree": 0, "too_close_to_tell": 1}, "mean_difference": 0.327, "mean_absolute_difference_as_percent_of_the_mean_size": 4.0, "mean_absolute_difference_in_changes_between_members_as_percent_of_their_mean_size": 20.0}}}, {"quantity": "the formation energy of charge 0, in eV, with atoms exchanged with their elements", "methods_and_checks": [{"for": ["25%: a vacancy of O, 3.1 Å into the amorphous SiO₂ from interface 1, relaxed Si₀.₇₅Ge₀.₂₅(001) under SiO₂ (at O190, which was bonded to two Si), from the valence edge of Si₀.₇₅Ge₀.₂₅"], "about": "Plane-wave PAW DFT, with waves that fade out about a cutoff of 510 eV and end at 561, the one k-point (¼, ¼, ¼) and 0.01 eV of Gaussian smearing. The meta-GGA r²SCAN and the screened hybrid HSE06 each relaxed all the atoms, at a fixed lattice. Each cell is a periodic stack of 200 to 350 atoms or so, and a charge's images are corrected for in a model of layered dielectrics. Each charge has the lowest form that a search found near that site with the charge kept at the defect. Where a level lies outside the stack's gap, one of its charges is only metastable, and may lie several eV over a form that gives its carrier to the bands. A layer's band edges are calculated apart, in the same functional on a k-mesh, and lined up by the potential at its inner atoms. They are the bulk material's, and lack a thin layer's confinement, though a monolayer's are those of the lone sheet. A crystal's have r²SCAN's shift from spin–orbit coupling, which nothing else has, and a glass's lie in the tails of its bands. Against 10 measured levels of dangling bonds at Si and SiC under SiO₂, HSE06 was 0.58 eV off on average (28% of the gap). That failed our check, as it did no better between like cases than predicting no change. On Si its +1/0 levels were on average 0.31 eV too low (28%), and its 0/−1 levels 0.13 eV too high (12%). On SiC those of a C adatom over a second-layer C, which may not be the measured centre, were 2.01 eV too high (62%). Against 46 measured levels of main-group defects in bulk crystals, placed in the middle of such stacks' channels, HSE06 gave a value for 43, and was 0.13 eV off on average (7% of the gap). That missed our marks, but beat predicting no change between like cases. Against 24 measured levels of transition metals placed likewise, HSE06 was 0.18 eV off on average (13% of the gap). That passed our check. Against 9 measured levels in insulators, which are less surely assigned, HSE06 gave a value for 7, and was 0.54 eV off on average (8% of the insulator's calculated gap), mostly too low. That missed our marks, but beat predicting no change between like cases. Against 36 measured valence offsets at insulators, HSE06 was 0.73 eV off on average (36% of their size), mostly too low. That missed our marks, but beat predicting no change between like cases. HSE06's isotropic hyperfine couplings were a median of 22% from 9 measured ones. That missed our marks, but beat predicting no change between like cases. On SiO₂ on relaxed Si₀.₇₅Ge₀.₂₅(001): The alloy's order has two planes of pure Si and two of half Ge in turn, which a trend with depth will follow."}, {"for": ["50%: a vacancy of O, 3.1 Å into the amorphous SiO₂ from interface 1, relaxed Si₀.₅Ge₀.₅(001) under SiO₂ (at O190, which was bonded to two Si), from the valence edge of Si₀.₅Ge₀.₅"], "about": "Plane-wave PAW DFT, with waves that fade out about a cutoff of 510 eV and end at 561, the one k-point (¼, ¼, ¼) and 0.01 eV of Gaussian smearing. The meta-GGA r²SCAN and the screened hybrid HSE06 each relaxed all the atoms, at a fixed lattice. Each cell is a periodic stack of 200 to 350 atoms or so, and a charge's images are corrected for in a model of layered dielectrics. Each charge has the lowest form that a search found near that site with the charge kept at the defect. Where a level lies outside the stack's gap, one of its charges is only metastable, and may lie several eV over a form that gives its carrier to the bands. A layer's band edges are calculated apart, in the same functional on a k-mesh, and lined up by the potential at its inner atoms. They are the bulk material's, and lack a thin layer's confinement, though a monolayer's are those of the lone sheet. A crystal's have r²SCAN's shift from spin–orbit coupling, which nothing else has, and a glass's lie in the tails of its bands. Against 10 measured levels of dangling bonds at Si and SiC under SiO₂, HSE06 was 0.58 eV off on average (28% of the gap). That failed our check, as it did no better between like cases than predicting no change. On Si its +1/0 levels were on average 0.31 eV too low (28%), and its 0/−1 levels 0.13 eV too high (12%). On SiC those of a C adatom over a second-layer C, which may not be the measured centre, were 2.01 eV too high (62%). Against 46 measured levels of main-group defects in bulk crystals, placed in the middle of such stacks' channels, HSE06 gave a value for 43, and was 0.13 eV off on average (7% of the gap). That missed our marks, but beat predicting no change between like cases. Against 24 measured levels of transition metals placed likewise, HSE06 was 0.18 eV off on average (13% of the gap). That passed our check. Against 9 measured levels in insulators, which are less surely assigned, HSE06 gave a value for 7, and was 0.54 eV off on average (8% of the insulator's calculated gap), mostly too low. That missed our marks, but beat predicting no change between like cases. Against 36 measured valence offsets at insulators, HSE06 was 0.73 eV off on average (36% of their size), mostly too low. That missed our marks, but beat predicting no change between like cases. HSE06's isotropic hyperfine couplings were a median of 22% from 9 measured ones. That missed our marks, but beat predicting no change between like cases."}, {"for": ["75%: a vacancy of O, 3.1 Å into the amorphous SiO₂ from interface 1, relaxed Si₀.₂₅Ge₀.₇₅(001) under SiO₂ (at O190, which was bonded to two Si), from the valence edge of Si₀.₂₅Ge₀.₇₅"], "about": "Plane-wave PAW DFT, with waves that fade out about a cutoff of 510 eV and end at 561, the one k-point (¼, ¼, ¼) and 0.01 eV of Gaussian smearing. The meta-GGA r²SCAN and the screened hybrid HSE06 each relaxed all the atoms, at a fixed lattice. Each cell is a periodic stack of 200 to 350 atoms or so, and a charge's images are corrected for in a model of layered dielectrics. Each charge has the lowest form that a search found near that site with the charge kept at the defect. Where a level lies outside the stack's gap, one of its charges is only metastable, and may lie several eV over a form that gives its carrier to the bands. A layer's band edges are calculated apart, in the same functional on a k-mesh, and lined up by the potential at its inner atoms. They are the bulk material's, and lack a thin layer's confinement, though a monolayer's are those of the lone sheet. A crystal's have r²SCAN's shift from spin–orbit coupling, which nothing else has, and a glass's lie in the tails of its bands. Against 10 measured levels of dangling bonds at Si and SiC under SiO₂, HSE06 was 0.58 eV off on average (28% of the gap). That failed our check, as it did no better between like cases than predicting no change. On Si its +1/0 levels were on average 0.31 eV too low (28%), and its 0/−1 levels 0.13 eV too high (12%). On SiC those of a C adatom over a second-layer C, which may not be the measured centre, were 2.01 eV too high (62%). Against 46 measured levels of main-group defects in bulk crystals, placed in the middle of such stacks' channels, HSE06 gave a value for 43, and was 0.13 eV off on average (7% of the gap). That missed our marks, but beat predicting no change between like cases. Against 24 measured levels of transition metals placed likewise, HSE06 was 0.18 eV off on average (13% of the gap). That passed our check. Against 9 measured levels in insulators, which are less surely assigned, HSE06 gave a value for 7, and was 0.54 eV off on average (8% of the insulator's calculated gap), mostly too low. That missed our marks, but beat predicting no change between like cases. Against 36 measured valence offsets at insulators, HSE06 was 0.73 eV off on average (36% of their size), mostly too low. That missed our marks, but beat predicting no change between like cases. HSE06's isotropic hyperfine couplings were a median of 22% from 9 measured ones. That missed our marks, but beat predicting no change between like cases. On SiO₂ on relaxed Si₀.₂₅Ge₀.₇₅(001): The alloy's order has two planes of pure Ge and two of half Ge in turn, which a trend with depth will follow."}], "members": [{"member": "25%: a vacancy of O, 3.1 Å into the amorphous SiO₂ from interface 1, relaxed Si₀.₇₅Ge₀.₂₅(001) under SiO₂ (at O190, which was bonded to two Si), from the valence edge of Si₀.₇₅Ge₀.₂₅", "HSE06": 5.58, "HISS": 6.03, "r²SCAN": 5.73}, {"member": "50%: a vacancy of O, 3.1 Å into the amorphous SiO₂ from interface 1, relaxed Si₀.₅Ge₀.₅(001) under SiO₂ (at O190, which was bonded to two Si), from the valence edge of Si₀.₅Ge₀.₅", "HSE06": 5.57, "HISS": 6.03, "r²SCAN": 5.74}, {"member": "75%: a vacancy of O, 3.1 Å into the amorphous SiO₂ from interface 1, relaxed Si₀.₂₅Ge₀.₇₅(001) under SiO₂ (at O190, which was bonded to two Si), from the valence edge of Si₀.₂₅Ge₀.₇₅", "HSE06": 5.61, "HISS": 6.08, "r²SCAN": 5.77}], "agreement": {"margin": 0.05, "all methods": {"on_each_member's_sign": {"agree": 3, "disagree": 0}, "on_each_pair's_order": {"agree": 0, "disagree": 0, "too_close_to_tell": 3}}, "HISS against HSE06": {"on_each_member's_sign": {"agree": 3, "disagree": 0}, "on_each_pair's_order": {"agree": 0, "disagree": 0, "too_close_to_tell": 3}, "mean_difference": 0.46, "mean_absolute_difference_as_percent_of_the_mean_size": 8.2, "mean_absolute_difference_in_changes_between_members_as_percent_of_their_mean_size": null}, "r²SCAN against HSE06": {"on_each_member's_sign": {"agree": 3, "disagree": 0}, "on_each_pair's_order": {"agree": 0, "disagree": 0, "too_close_to_tell": 3}, "mean_difference": 0.16, "mean_absolute_difference_in_changes_between_members_as_percent_of_their_mean_size": null}}}]}